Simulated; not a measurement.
{"title": "A matched pair for the selective deposition of TiO₂: TiCl₄, with no inhibitor, on Mo(110) and on TiO₂", "precursor": "TiCl₄ [titanium tetrachloride]", "series": ["Selective deposition: TiCl₄ [titanium tetrachloride], with no inhibitor, on two surfaces. The first is each member in turn, and the second is amorphous TiO₂ with 4.1 OH per nm²", "Selective deposition: each precursor, with no inhibitor, on two surfaces. The first is bare Mo(110), and the second is amorphous TiO₂ with 4.1 OH per nm²"], "method": "Plane-wave PAW DFT, on periodic slabs. Learned potentials quenched any glass and proposed the poses and paths, and r²SCAN+rVV10 refined the lowest, so it gives the structures, bond lengths and charges. The other functionals' energies are single points on those structures, with hybrids only where the slab has a gap. A lower pose or path may exist, and only a few sorts of first reaction were searched.", "known_errors": "Such calculations failed our test of whether they predict a measured selectivity. A kinetic rule, which we fixed beforehand, turned their energies into a call of growth on one surface, on the other, or with no selectivity. It was right for 22 of 50 published cases (44%), where always saying “no selectivity” is right for 25. Of the 25 selective cases it got 6 and had 3 backwards, and it called 9 of the other 25 selective. Where all the functionals agreed it was right for 19 of 38. On 24 further cases it got 11, as does that same guess. This tests the slabs, the energies and that rule together, and says nothing of any one energy's accuracy. The simpler comparisons of rates that are given here weren't tested themselves, and neither they nor the methods' agreement should be read as a forecast of whether or where a film grows. Each surface is one small, ideal patch, which is taken to stay as it is. A rate is that of the most reactive site that was found, however scarce, so a face with few such sites can seem as reactive as one with many. Steps, grain boundaries, dirt, later reactions, the precursor's decomposition in the gas and the growth of nuclei are left out, so a ratio of first steps' rates isn't a film's selectivity. This method's transition states missed our check against measurements: r²SCAN+rVV10 put 18 of 19, mostly of small molecules on silicon and metals, lower against the gas than experiments do, and was off by 0.38 eV on average (76% of their mean size, or 3.7 decades in a rate at 250 °C), and rev-vdW-DF2 by 0.30 eV (59%). A second check judged r²SCAN+rVV10's mean errors by pass marks that we fixed beforehand. Its measurements are mostly of small molecules, and its desorptions mostly of weakly bound ones, near 200 K. The 55 free-energy barriers to desorption from metals were 22% off, mostly too high, which passes, but is no better than guessing one value for all (rev-vdW-DF2 was 30% off, mostly too low, and misses). Without Au and Ag r²SCAN+rVV10's error is 32%, which would miss. The 31 on bare oxides and graphite were 18% off, which passes (rev-vdW-DF2 was 29% off, and misses). The 20 prefactors of desorption were 1.5 decades off, mostly too high, which only just passes, but is no better than guessing one value for all. The 16 free-energy barriers to a first reaction on metals were 26% off, mostly too low, which misses (rev-vdW-DF2 was 26% off, mostly too low, and misses). The 14 free-energy barriers to a layer's decomposition on metals were 51% off, mostly too high, which misses, and is no better than guessing one value for all (rev-vdW-DF2 was 50% off, and misses). The worst was four times too high, in a perfect layer that left its fragments no free site, and 3 more layers gave no value. The 10 chances that a precursor reacts at a collision were 4.2 decades off, too high in 8, which misses, and is no better than guessing one value for all (rev-vdW-DF2 was 4.0 decades off, too high in 8, and misses). About half of those references are our estimates from the dose that saturates a face, whereas the calculation is for its best site. The 12 chances that H₂ or CH₄ reacts at a collision with a metal were 1.6 decades off, too high in 12, which passes (rev-vdW-DF2 was 1.0 decades off, too high in 10, and passes). The 43 full layers' densities were 27% off, which misses. On metals the outcome was right for 42 of 43 molecules that react on heating, and 18 of 27 that leave whole, which misses. Another 5 of its slowest cases hadn't ended. No rate was checked for a precursor of Mo, Ru or Hf, on a native oxide, or for any precursor on a layer.", "definitions": "Energies are electronic ones, in eV, with no zero-point term. A binding energy, a top and a reaction energy count from the surface and the molecule apart, and are negative where they lie lower. A reaction's top is its highest saddle, or what stands in for one, and its products may lie higher still. Its barrier is that top above the whole molecule's bound state, as it's given. No barrier was searched between that state and the gas or a path's start, so the desorption barrier is taken as the binding's size. A reaction's values are those of the site where its path was followed, and its product may lie lower at another. A table of the fastest reaction's rates takes each method's own fastest at each temperature. A star marks what is bound to the surface, and ·H a molecule or ligand that has taken up a hydrogen.", "rates": {"about": "Rates are by transition-state theory, from each named method's energies on r²SCAN+rVV10's structures, with a value for each temperature. The spread is the range of the methods' logarithms. rev-vdW-DF2 and optB88-vdW are close kin, so their agreement shows little. Gases are ideal, with their translation, rigid rotation, symmetry number and spin. Calculated vibrations are r²SCAN+rVV10's harmonic ones, of the whole molecule and of the surface's light atoms that it engages. A small imaginary one counts as real, and any under 50 cm⁻¹ is raised to that. Estimated vibrations come from a rule of ours, which turns a gas's rigid motions into soft vibrations and is fitted to calculated ones, so their prefactors are only typical ones. On 919 calculated states, most of them outside that fit, it misses the free energy's thermal part by 12% on average (about 13-fold in a rate at 280 °C), and by far more with bulky ligands, so it's shifted to match a like calculated state where there is one. Every site is taken to cover 0.2 nm², to match the calculated one, to ignore its neighbours and to trap each molecule that strikes it while it's empty. Desorption follows from that by detailed balance. “At once” marks a constant over kT/h, about 10¹³ s⁻¹, where this theory fails and no spread is given. A reaction's rate is how fast an unreacted site is converted for good, if that were its only reaction. A product can fall back until its by-product leaves, or until a further step uses it up, which is assumed to take a second. Only the time that a site spends unreacted is counted, so a rate can exceed that step's. The rate includes the wait for a molecule, so it can't exceed the collisions, and methods that all reach that limit may still differ on the barrier. Tunnelling, other conformers and a weakly bound molecule's free gliding are left out, so the spread isn't the whole error. These are single steps on an ideal face, and not rates of growth.", "celsius": [150, 250, 350], "pressures_Pa": {"precursor": 10}}, "surfaces": {"Mo(110)": {"is": "bare Mo(110)", "work_function_eV": {"r²SCAN+rVV10": 4.74}}, "TiO₂": {"is": "amorphous TiO₂ with 4.1 OH per nm²", "note": "This is one patch of 1.5 nm² of one glass, whose sites differ from each other and from other patches'. It has a hollow about 5 Å deep. In r²SCAN+rVV10 its three water molecules gain 1.35, 1.05 and 0.44 eV in turn, so the last is too weakly bound to stay even in moist air, and the second would probably desorb in a hot, dry reactor.", "slab's_band_edges_from_the_vacuum_eV": {"r²SCAN+rVV10": {"highest_filled": -7.82, "lowest_empty": -4.6}, "HSE06-D3(BJ)": {"highest_filled": -8.55, "lowest_empty": -4.15}}}}, "precursor_on_the_clean_surfaces": {"Mo(110)": {"cell": "1.12 nm², 64 atoms before the gas, 3×3 k-points and 510 eV", "doubts": ["Some of these results are doubtful; see the notes after them."], "whole_molecule": {"held_by": "4 bonds between its Ti and the face's Mo and 6 bonds between its Cl and the face's Mo", "shortest_distances_Å": {"its Ti to the face's Mo": 2.65, "its Cl to the face's Mo": 2.5}, "its_most_stretched_bond": "Ti–Cl, by 23%", "bader_charge_of_the_bound_molecule_e": -1.25, "binding_energy_eV": {"r²SCAN+rVV10": -4.02, "rev-vdW-DF2": -3.62, "optB88-vdW": -3.56, "spread": "0.46 eV (11%)"}, "vibrations": "calculated", "desorption": {"log10_prefactor_per_second_at_250_C": 16.6, "log10_rate_constant_per_second": {"r²SCAN+rVV10": [-30.1, -21.2, -15.1], "rev-vdW-DF2": [-25.3, -17.3, -11.9], "optB88-vdW": [-24.7, -16.8, -11.4], "spread": [5.4, 4.4, 3.7]}}}, "fastest_reaction_by_r²SCAN+rVV10_at_250_C": {"equation": "TiCl₄ → TiCl₂* + Cl* + Cl*, in which further bonds part too", "doubts": ["Some of these results are doubtful; see the notes after them."], "sort": "scission of its Ti–Cl bond", "lengths_at_its_top_Å": {"Ti–Cl, parting": 3.16}, "bader_charge_of_the_gas's_atoms_at_its_end_e": -1.34, "barrier_eV": "Its top lies below the bound state that is given.", "top_eV": {"r²SCAN+rVV10": -4.06, "rev-vdW-DF2": -3.65, "optB88-vdW": -3.6, "spread": "0.46 eV (11%)"}, "reaction_energy_eV": {"r²SCAN+rVV10": -4.16, "rev-vdW-DF2": -3.77, "optB88-vdW": -3.68, "spread": "0.48 eV (12%)"}, "vibrations": "calculated and estimated", "log10_prefactor_per_second_at_250_C": 12.3, "notes_on_the_results": {"doubts": ["By r²SCAN+rVV10 at 250 °C its product mostly falls back, so its rate rests on the assumed further step, and would be higher if that is quicker, as when its parts move apart on the metal or one of them desorbs.", "Its top has no imaginary vibration among the atoms that were moved, so it's very flat, or needs more of the face to move.", "One of its bonds parts where no saddle was located, so its saddle is that of another stage.", "Its saddle is very loose, or another motion's.", "Bonds other than its own changed too, and the energies include that."]}}, "log10_rate_of_the_fastest_reaction_per_site_per_second": {"r²SCAN+rVV10": [0.9, 0.6, 0.4], "rev-vdW-DF2": [1.0, 0.7, 0.4], "optB88-vdW": [0.6, 0.4, 0.2], "spread": [0.4, 0.3, 0.2]}, "notes_on_the_results": {"doubts": ["The bound molecule has a bond far longer than in the gas (Ti–Cl, by 23%), so it's only loosely called whole."]}}, "TiO₂": {"cell": "1.46 nm², 117 atoms before the gas, 1×1 k-points and 540 eV", "doubts": ["Some of these results are doubtful; see the notes after them."], "whole_molecule": {"held_by": "2 bonds between its Ti and the face's O and 1 bond between its Cl and the face's Ti", "shortest_distances_Å": {"its Ti to the face's O": 2.02, "its Cl to the face's Ti": 2.48}, "its_most_stretched_bond": "Ti–Cl, by 22%", "bader_charge_of_the_bound_molecule_e": -0.09, "binding_energy_eV": {"r²SCAN+rVV10": -1.56, "rev-vdW-DF2": -1.23, "optB88-vdW": -1.43, "HSE06-D3(BJ)": -1.8, "ωB97M-V": -1.59, "spread": "0.57 eV (37%)"}, "vibrations": "calculated", "desorption": {"log10_prefactor_per_second_at_250_C": 17.6, "log10_rate_constant_per_second": {"r²SCAN+rVV10": [0.4, 3.7, 6.0], "rev-vdW-DF2": [4.4, 7.0, 8.7], "optB88-vdW": [2.0, 5.0, 7.0], "HSE06-D3(BJ)": [-2.4, 1.4, 4.0], "ωB97M-V": [0.1, 3.5, 5.7], "spread": [6.8, 5.6, 4.7]}}}, "fastest_reaction_by_r²SCAN+rVV10_at_250_C": {"equation": "O–H* + TiCl₄ → O–TiCl₃* + HCl", "doubts": ["Some of these results are doubtful; see the notes after them."], "sort": "exchange of its Cl with the face's O–H", "lengths_at_its_top_Å": {"O–H, parting": 1.33, "H–Cl, forming": 1.46, "Ti–O, forming": 1.98}, "barrier_eV": {"r²SCAN+rVV10": 0.48, "rev-vdW-DF2": 0.42, "optB88-vdW": 0.43, "HSE06-D3(BJ)": 0.5, "ωB97M-V": 0.6, "spread": "0.18 eV (38%)"}, "top_eV": {"r²SCAN+rVV10": -1.08, "rev-vdW-DF2": -0.8, "optB88-vdW": -1.0, "HSE06-D3(BJ)": -1.3, "ωB97M-V": -0.98, "spread": "0.50 eV (46%)"}, "reaction_energy_with_the_by_product_in_the_gas_eV": {"r²SCAN+rVV10": -0.79, "rev-vdW-DF2": -0.64, "optB88-vdW": -0.76, "HSE06-D3(BJ)": -1.06, "ωB97M-V": -0.86, "spread": "0.42 eV (53%)"}, "desorption_barrier_of_the_by_product_eV": {"r²SCAN+rVV10": 0.48, "rev-vdW-DF2": 0.38, "optB88-vdW": 0.49, "HSE06-D3(BJ)": 0.46, "ωB97M-V": 0.47, "spread": "0.11 eV (23%)"}, "vibrations": "calculated", "log10_prefactor_per_second_at_250_C": 13.1, "notes_on_the_results": {"doubts": ["One of its bonds parts where no saddle was located, so its saddle is that of another stage."]}}, "log10_rate_of_the_fastest_reaction_per_site_per_second": {"r²SCAN+rVV10": [4.3, 4.2, 4.2], "rev-vdW-DF2": [4.3, 4.2, 4.2], "optB88-vdW": [4.3, 4.2, 4.2], "HSE06-D3(BJ)": [4.3, 4.2, 4.2], "ωB97M-V": [4.3, 4.2, 4.2], "spread": [0.0, 0.0, 0.0]}, "other_reactions": [{"equation": "TiCl₄ → TiCl₃* + Cl*", "r²SCAN+rVV10": {"top_eV": -1.08, "reaction_energy_eV": -1.22}, "notes_on_the_results": {"doubts": ["At 250 °C its product mostly falls back."]}}], "notes_on_the_results": {"doubts": ["The bound molecule has a bond far longer than in the gas (Ti–Cl, by 22%), so it's only loosely called whole."]}}}, "comparison": {"about": "These are calculated steps on ideal slabs, and no forecast of whether or where a film grows, even where the methods agree. A rule that we built on such steps called 22 of 50 published cases of selective deposition rightly (44%), where always saying “no selectivity” gets 25. What follows comes from the same states as the rates above. The precursor's uptake is how often an empty site gains it for at least a second. Where the bound molecule stays that long, every collision is assumed to count, less any that a calculated saddle before that state turns back. Otherwise it's the collisions times the chance of its likeliest reaction that leaves its central atom there. It has a range where a product can fall back or carry that atom off, or where the whole molecule, if it ignored its neighbours, would fill most sites but leaves within a second, as the further step that uses that state up takes a second or no time. Where r²SCAN+rVV10 has a by-product leave within that second, its calculated exit is the further step, and gives no range.", "log10_of_the_precursor's_uptake_on_Mo(110)_over_that_on_TiO₂": {"r²SCAN+rVV10": [0.0, 0.0, 0.0], "rev-vdW-DF2": [0.0, 0.0, 0.0], "optB88-vdW": [0.0, 0.0, 0.0], "spread": [0.0, 0.0, 0.0]}, "at_250_C": "By r²SCAN+rVV10, on Mo(110) the precursor binds by 4.0 eV and stays, and is assumed to be taken up at every collision, which is an upper limit, as any barrier on its way in is left out. On Mo(110) its bound state already has a bond far longer than in the gas, and so is partly reacted. On TiO₂ the precursor is taken up by reacting (O–H* + TiCl₄ → O–TiCl₃* + HCl), at about 10^4 s⁻¹. On TiO₂ part of that reaction's way has no calculated top, so the rate may be too high. Its calculated uptake is within tenfold on the two by all 3 methods. It's over 1 s⁻¹ on both by all 3 methods."}, "run_times": {"about": "Measured hours of all the calculations that this pair draws on, most of which other records share. A card is a GPU.", "programs": ["dft", "dft", "PET-MAD-S 1.6.0", "simple-dftd3 1.7"], "r²SCAN+rVV10": {"core_hours": 264.13}, "rev-vdW-DF2": {"core_hours": 21.87}, "optB88-vdW": {"core_hours": 15.57}, "HSE06-D3(BJ)": {"core_hours": 13.19, "card_hours": 0.03}, "ωB97M-V": {"core_hours": 105.68, "card_hours": 0.06}, "searches, and other runs": {"core_hours": 106.54, "card_hours": 0.06}}}